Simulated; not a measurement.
{"formula": "Li2Pt(IO3)6", "space_group": "P3", "property": "point defect", "of": {"defect": "O vacancy", "site": ["O", "3d", 0.2189, 0.1233, 0.2195]}, "method": {"name": "DD-RSH-CAM supercell at one k-point, with the atoms held where r²SCAN left them after a search in PBEsol, and corrected for its size", "program": "VASP 6.6.1, with our DFT code for the band gap and the permittivities, and pydefect 0.10.1 for the correction", "known_error": "Seven anion vacancies' levels were 0.2 eV from measured ones on average."}, "notes": ["Only the nearest neighbours are listed, so longer bonds may be left out.", "The remaining notes are on the crystal's structure and ground state.", "In our tests on compounds of Rh, Ir, Pd, Pt or Au with oxygen or a halogen, the gap in r²SCAN was typically 30 to 50% narrower than HSE06's, which may itself be too wide."], "caution": "Some of these results are doubtful; see the notes after them.", "values": {"host_band_gap_eV": 4.91, "stable_charges": null, "transition_levels": [{"charges": "+2/0", "above_valence_band_eV": 2.27, "below_conduction_band_eV": 2.64}, {"charges": "0/-2", "above_valence_band_eV": null, "below_conduction_band_eV": null}]}, "structure": {"cell": {"a": 9.285, "c": 5.289}, "sites": [["Li", "1a", 0, 0, 0], ["Li", "1b", "1/3", "2/3", 0.4549], ["Pt", "1c", "2/3", "1/3", 0.553], ["I", "3d", 0.0072, 0.3612, 0.9132], ["I", "3d", 0.3048, 0.3024, 0.4236], ["O", "3d", 0.057, 0.2149, 0.7768], ["O", "3d", 0.1135, 0.5337, 0.6994], ["O", "3d", 0.1717, 0.7229, 0.2343], ["O", "3d", 0.2189, 0.1233, 0.2195], ["O", "3d", 0.463, 0.2088, 0.7655], ["O", "3d", 0.5294, 0.3875, 0.3231]], "relaxed_in": "r²SCAN", "starting_structure": "a guess, made by putting other elements into another crystal's structure, and relaxing or resizing it with learned potentials"}, "ground_state": {"method": "r²SCAN", "program": "our DFT code", "energy_above_hull_meV_per_atom": 0, "magnetic_order": "none"}, "notes_on_the_results": {"notes": ["Charges from +2 to −2 were calculated, in a supercell of 81 atoms whose images lie 10.7 Å apart. There, at one mean-value k-point, away from Γ, VASP relaxed 16 defect structures with PBEsol, and then, with r²SCAN, the best at each charge that the defect held. A relaxation stops, often at its first step in the second functional, once it is predicted to gain under 4 meV more in the first or 8 meV in the second, and that gain is counted. One that runs out of steps may have up to 50 meV left. The size correction (after Kumagai and Oba) uses a static permittivity of 7.0 to 9.1 by axis. Of three sites it is on the one that is lowest at a charge of +2, by 0.63 and 1.84 eV in PBEsol. Its other charges were started only there, and on another site its levels may differ. Of the six sites that O has, only three were calculated.", "VASP then ran DD-RSH-CAM on five of the defect's structures and on the perfect cell, with the atoms held. Those are the states that were stable in r²SCAN or might become so, and the hybrid hasn't tested any other charge. The valence-band top is the perfect cell's highest level, moved by r²SCAN's step from its k-point to the true top, and the gap of 4.9 eV is DD-RSH-CAM's by our DFT code. These values leave out spin–orbit coupling, which narrows the ground state's gap by 0.04 eV. DD-RSH-CAM's share of exact exchange falls from 100% at short range to 24% at long range, which is the inverse of the crystal's electronic permittivity, and is half way between at 0.4 Å. Where a band edge is made of d levels whose shell isn't full, DD-RSH-CAM's gap can be far too wide: by 1 to 3 eV in the monoxides from MnO to NiO (Liu et al., 2020, J. Phys.: Condens. Matter 32, 015502). In our tests it is 0.7 eV too wide in TiO₂, whose shell is empty, and in LiCoO₂, whose cobalt has no moment, it is 6.5 eV where HSE06 gives 4.2.", "The study in r²SCAN has these doubts. At a charge of −2, but for the move of the conduction-band bottom to HSE06's, electrons are bound hardly more deeply than in the perfect crystal, if at all, and may lie on the host. So that charge isn't counted. Whether a charge more negative than 0 is stable isn't known, since that turns on an energy that this method can't give. The hybrid ran only on its structures, so a level beside a charge of −2 isn't settled here either.", "As the Fermi level rises through the gap, the defect's charge seems to go from +2 to 0, then −2. (+2/0) lies 2.27 eV above the valence-band top and 2.64 eV below the conduction-band bottom. It takes more than one electron at once (negative U), and there the charge +1 lies 0.15 eV higher. (0/−2) isn't settled, and came out 3.57 eV above the valence-band top and 1.34 eV below the conduction-band bottom. It takes more than one electron at once (negative U), and there the charge −1 lies 0.46 eV higher.", "Counting from the valence-band top, the study from r²SCAN's energies, in HSE06's gap of 3.5 eV, has (+2/+1) at 1.40 eV; (+1/0) at 1.42 eV; (0/−2) at 2.74 eV. That puts (+2/+1) 2.14 eV, (+1/0) 2.11 eV and (0/−2) 0.80 eV below HSE06's conduction-band bottom. Not all of that study's levels are settled.", "At a charge of +2, its nearest I (at first 1.80 Å away) moves about 0.7 Å outwards, and its nearest Li (at first 2.11 Å away) moves about 0.25 Å outwards. At a charge of 0, its nearest I (at first 1.80 Å away) moves about 0.05 Å inwards, and its nearest Li (at first 2.11 Å away) moves about 0.1 Å outwards. At a charge of −2, one O atom nearby moves 1.1 Å, and then has 2 I at 1.87 to 2.20 Å, while one other O atom moves 0.6 Å.", "At a charge of −2, DD-RSH-CAM leaves a force of 2.2 eV/Å, net of any in the perfect cell, on an atom, so that state might gain up to some tenths of an eV by relaxing."]}, "run_times": {"this_property": ["Our DFT code, r²SCAN DFPT permittivity and Born charges with their ground state (27 atoms, 36 k-points, further k-points of its own for the field's response): 33 s on 16 vCPUs (Intel Xeon).", "Our DFT code, RPA@r²SCAN dielectric matrix at one q-point with its ground state (27 atoms, 2 k-points, 1,647 empty bands, 150 eV screening cutoff): 99 s on 16 vCPUs (Intel Xeon).", "Our DFT code, DD-RSH-CAM single point (27 atoms, 36 k-points): 6.6 min on 16 vCPUs (Intel Xeon).", "Our DFT code, DD-RSH-CAM's screened stand-in single point with band energies, 2 runs (27 atoms, 36 k-points): 7.3 min (bands at 1 k-point) and 8.0 min (bands at 4 k-points) on 16 vCPUs (Intel Xeon).", "Our DFT code, r²SCAN single point (27 atoms, 36 k-points): 47 s on 4 vCPUs (Intel Xeon).", "Our DFT code, HSE06 single point with band energies (27 atoms, 36 k-points, bands at 4 k-points): 3.2 min on 16 vCPUs (AMD EPYC).", "Our DFT code, r²SCAN single point with band energies (27 atoms, 48 k-points, bands at 4 k-points): 47 s on 4 vCPUs (Intel Xeon).", "Our DFT code, r²SCAN DFPT Γ-point phonons, permittivity and Born charges with their ground state (27 atoms, 36 k-points, further k-points of its own for the field's response): 3.4 min on 16 vCPUs (Intel Xeon).", "pydefect, finite-size charge corrections, 20 runs: 2 to 3 s each on 4 vCPUs, summing to 43 s.", "Its runs, timed or not, include those on the perfect crystal, and the semilocal search for the defect's structures."]}}